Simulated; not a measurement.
{"formula": "WRhPt6", "space_group": "I4/mmm", "property": "plasma frequency and Fermi velocity", "method": {"name": "r²SCAN", "program": "The DFT code and BoltzTraP2 26.3.1", "known_error": "In our tests on 28 metals, its plasma frequencies missed the measured ones by 13% in the median and were mostly too high, most of all in the magnets Fe and FeSn, at 1.7 and 2.6 times the measured."}, "notes": ["BoltzTraP2 interpolated the bands from 1066 irreducible k-points. The sums over the Fermi surface are at 300 K, without spin–orbit coupling. The plasma frequency is Drude's, unscreened. All electrons are taken to have one mean free path λ, which isn't calculated. Correlations that make electrons heavier are left out."], "values": {"plasma_frequency_eV": 4.11, "rms_fermi_velocity_1e5_m_per_s": 2.95, "resistivity_times_mean_free_path_1e-16_ohm_m2": 10.3, "lowest_plasma_frequency_eV": 3.51, "highest_plasma_frequency_eV": 4.38, "resistivity_times_mean_free_path_along_best_axis_1e-16_ohm_m2": 9.2, "resistivity_times_mean_free_path_along_worst_axis_1e-16_ohm_m2": 13.5}, "structure": {"cell": {"a": 3.933, "c": 15.628}, "sites": [["W", "2a", 0, 0, 0], ["Rh", "2b", 0, 0, 0.5], ["Pt", "4e", 0, 0, 0.2535], ["Pt", "8g", 0, 0.5, 0.1183]], "relaxed_in": "r²SCAN", "starting_structure": "a calculated one from the Alexandria database"}, "ground_state": {"method": "r²SCAN", "program": "dft", "energy_above_hull_meV_per_atom": 37, "magnetic_order": "none"}, "notes_on_the_results": {"notes": ["The plasma frequency is 4.38 eV in the ab plane and 3.51 along c, with a root mean square of 4.11. On their own k-mesh, these sums have 1.12 states per eV and atom at the Fermi level.", "The resistivity times λ is 9.20 × 10⁻¹⁶ Ω m² in the ab plane and 13.5 along c, with a harmonic mean of 10.3."]}, "run_times": {"this_property": ["r²SCAN single point with band energies, 2 runs (8 atoms, 400 k-points): 15 s (bands at 65 k-points) and 18 s (bands at 161 k-points) on 4 vCPUs (AMD EPYC).", "r²SCAN single point with band energies, 5 runs (8 atoms, 400 k-points): from 12 s (bands at 387 k-points) to 19 s (bands at 1,066 k-points) on 16 vCPUs (AMD EPYC), summing to 70 s.", "BoltzTraP2, band interpolation and Boltzmann transport, 4 runs (8 atoms, 9 bands): from 5 s (65 irreducible k-points) to 11 s (1,066 irreducible k-points) on 4 vCPUs (AMD EPYC), summing to 27 s.", "Together these used 23 vCPU-minutes."]}}